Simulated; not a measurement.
{"formula": "Fr2NaAcF6", "space_group": "Fm-3m", "property": "band gap", "method": {"name": "HSE06, without phonons or spin–orbit coupling, but for the values that name the coupling", "program": "dft"}, "notes": ["HSE06's band edges were sought on its k-mesh, at points where the ground state's bands lie at or near their edges, and where its own levels pointed to a narrower gap. So a place that symmetry doesn't fix is usually taken from those bands, and is only rough.", "The change that spin–orbit coupling makes to the gap is from HSE06 made self-consistent with it.", "Coordinates of k are in the reciprocal axes of the conventional cell.", "The remaining notes are on the crystal's structure and ground state.", "Nearly all the compounds of Fr from which the hull is built are copies of like elements' compounds, so a missing competing phase is likelier than usual."], "values": {"band_gap_eV": 7.75, "gap_type": "indirect", "valence_top_at": "near k = (0.59, 0.59, 0)", "conduction_bottom_at": "Γ", "least_direct_gap_eV": 8.0, "least_direct_gap_at": "Γ", "band_gap_with_spin_orbit_eV": 7.48, "least_direct_gap_with_spin_orbit_eV": 7.64}, "structure": {"cell": {"a": 9.458}, "sites": [["Fr", "8c", 0.25, 0.25, 0.25], ["Na", "4a", 0, 0, 0], ["Ac", "4b", 0.5, 0.5, 0.5], ["F", "24e", 0.246, 0, 0]], "relaxed_in": "r²SCAN", "starting_structure": "a guess, made by putting other elements into another crystal's structure, with its cell estimated from like compounds, by learned potentials and a fit to DFT's volumes"}, "ground_state": {"method": "r²SCAN", "program": "dft", "energy_above_hull_meV_per_atom": 36, "band_gap_eV": 6.65, "band_gap_with_spin_orbit_eV": 6.43, "magnetic_order": "none"}, "notes_on_the_results": {"on_the_method": {"known_error": "In our tests on 19 halides to which it gave over 6 eV, HSE06 was 2 eV narrower than the measured gap on average."}}, "run_times": {"this_property": ["HSE06 single point with band energies, 2 runs (10 atoms): 6 s (16 k-points, bands at 2 k-points) and 18 s (3×3×3 k-mesh, bands at 4 k-points) on 16 vCPUs.", "HSE06+SOC single point with band energies (10 atoms, 16 k-points, bands at 2 k-points): 6.3 min on 32 vCPUs (Intel Xeon).", "Together these used 3.5 vCPU-hours."]}}